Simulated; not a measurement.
{"formula": "MnFeSiO4", "space_group": "Pnma", "property": "magnetic ground state among collinear orders", "method": {"name": "r²SCAN+U (U = 1.7 eV on Mn and 2.5 eV on Fe)", "program": "dft", "known_error": "On oxides and halides with a U in our tests, it told rightly whether a magnet has a net moment or is an antiferromagnet in 158 of 184, missed measured ordered moments by 0.3 μB on average, and gave an order to 10 of 11 that really have none. Its competing phases and elements may have used any of our builds. Put on one zero, their energies agreed within 0.13 meV per atom in nine of ten, but about one magnetic run in fifty ended in another state."}, "notes": ["The moments are spins alone, and a site's is that within a sphere whose radius is about 0.4 of its atom's shortest bond.", "A label such as O1 counts that element's sites, in the structure's order.", "In our tests on oxides, the gap in r²SCAN with a U missed measured ones by 0.5 eV on average, and was about as often too wide as too narrow."], "caution": "Some of these results are doubtful; see the notes after them.", "structure": {"cell": {"a": 10.438, "b": 6.2, "c": 4.881}, "sites": [["Mn", "4a", 0, 0, 0], ["Fe", "4c", 0.2184, 0.25, 0.4817], ["Si", "4c", 0.3998, 0.25, 0.9311], ["O", "4c", 0.0451, 0.25, 0.7062], ["O", "4c", 0.4048, 0.25, 0.2627], ["O", "8d", 0.1686, 0.5387, 0.2912]], "relaxed_in": "r²SCAN+U (U = 1.7 eV on Mn and 2.5 eV on Fe)", "starting_structure": "a calculated one from the Materials Project"}, "values": {"magnetic_order": "antiferromagnetic", "kind_of_order_is_decided_in_this_method": true, "net_moment_μB_per_formula_unit": 0.0, "site_moments_μB": {"Mn": [4.25, -4.25], "Fe": [3.46, -3.46], "O1": [0.03, -0.03], "O2": [0.07, -0.07]}, "list_of_orders": [{"order": "the ground state's order (spins opposed in none of the Mn–Mn pairs at 3.10 Å, all of the Fe–Mn pairs at 3.64 Å and all of the Fe–Fe pairs at 4.00 Å)", "energy_meV_per_magnetic_atom": -22}, {"order": "spins opposed in half of the Mn–Mn pairs at 3.10 Å, 3/4 of the Fe–Mn pairs at 3.64 Å and all of the Fe–Fe pairs at 4.00 Å", "energy_meV_per_magnetic_atom": -20}, {"order": "spins opposed in all of the Mn–Mn pairs at 3.10 Å, half of the Fe–Mn pairs at 3.64 Å, all of the Fe–Fe pairs at 4.00 Å and all of the Mn–Mn pairs at 5.78 Å", "energy_meV_per_magnetic_atom": -19.9}, {"order": "Fe opposed to Mn (spins opposed in none of the Mn–Mn pairs at 3.10 Å, all of the Fe–Mn pairs at 3.64 Å and none of the Fe–Fe pairs at 4.00 Å)", "energy_meV_per_magnetic_atom": -14.4}, {"order": "parallel spins", "energy_meV_per_magnetic_atom": 0}]}, "ground_state": {"method": "r²SCAN+U", "program": "dft", "energy_above_hull_meV_per_atom": 8}, "notes_on_the_results": {"notes": ["By their coarse meshes of k-points, the list's energies can be several meV off.", "Spins are parallel out to 3.32 Å, and opposed in all of the Fe–Mn pairs at 3.62 Å and in all at 3.74 Å. The spins form alternating (001) layers, 2.4 Å apart.", "This is the lowest state found from 36 collinear starts. The list's distances and energies, per Mn or Fe atom, are from rougher runs with fewer k-points, on the structure relaxed from parallel spins. With the two compared states relaxed and with the full k-points, this state lies 22 meV per Mn or Fe atom below parallel spins. The list leaves out further states, from −19.8 up.", "The electrons with a U may settle in several states, and this is the lowest that a search found in this cell."]}}